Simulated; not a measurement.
{"formula": "ZrW2O8", "space_group": "C2/m", "property": "band gap", "method": {"name": "HSE06, without phonons or spin–orbit coupling, but for the values that name the coupling", "program": "dft"}, "notes": ["HSE06's band edges were sought on its k-mesh, at points where the ground state's bands lie at or near their edges, and where its own levels pointed to a narrower gap. So a place that symmetry doesn't fix is usually taken from those bands, and is only rough.", "The change that spin–orbit coupling makes to the gap is from HSE06 made self-consistent with it.", "Coordinates of k are in the reciprocal axes of the conventional cell."], "caution": "The crystal's structure or ground state is in some doubt; see the notes after the results.", "structure": {"cell": {"a": 9.523, "b": 6.073, "c": 5.46, "beta": 95.55}, "sites": [["Zr", "2a", 0, 0, 0], ["W", "4i", 0.3552, 0, 0.3163], ["O", "4i", 0.1661, 0, 0.2845], ["O", "4i", 0.3981, 0, 0.6372], ["O", "8j", 0.1081, 0.2425, 0.8289]], "relaxed_in": "r²SCAN+rVV10", "starting_structure": "a guess, made by putting other elements into another crystal's structure, and relaxing or resizing it with learned potentials"}, "values": {"band_gap_eV": 4.78, "gap_type": "indirect", "valence_top_at": "near k = (0, 0.21, 0)", "conduction_bottom_at": "zone-boundary point k = (0, 0, 0.5)", "least_direct_gap_eV": 4.9, "least_direct_gap_at": "Γ", "band_gap_with_spin_orbit_eV": 4.77, "least_direct_gap_with_spin_orbit_eV": 4.84}, "measured": ["Measured on Zr(WO4)2 (P213): band gap 4.0 eV.", "Measured on ZrW2O8 (P213): band gap 4.0 eV (powder).", "Measured on Zr(WO4)2 (P213): optical gap 4.0 eV (at an unstated temperature)."], "ground_state": {"method": "r²SCAN+rVV10", "program": "dft", "energy_above_hull_meV_per_atom": 63, "band_gap_eV": 3.77, "band_gap_with_spin_orbit_eV": 3.75, "magnetic_order": "none"}, "notes_on_the_results": {"notes": ["The remaining notes are on the crystal's structure and ground state.", "The crystal's relaxation moved far from the starting structure.", "The crystal's strongest bonds, judged by their lengths, formed layers before its relaxation, and now form a three-dimensional network."], "on_the_method": {"known_error": "In our tests on 35 oxides of early transition metals to which it gave over 4 eV, HSE06's gap was always wider than the measured one, mostly an edge of absorption, by 1.0 eV on average."}}, "run_times": {"this_property": ["HSE06 single point with band energies, 2 runs (11 atoms): 10 s (36 k-points, bands at 4 k-points) and 10 s (3×3×3 k-mesh, bands at 2 k-points) on 16 vCPUs (AMD EPYC).", "HSE06+SOC single point with band energies (11 atoms, 3×3×3 k-mesh, bands at 2 k-points): 49 s on 16 vCPUs (AMD EPYC).", "Together these used 18 vCPU-minutes."]}}